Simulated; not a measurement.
{"formula": "MgRhF6", "space_group": "R-3", "property": "vacancy", "of": {"defect": "Mg vacancy", "charge": 0}, "method": {"name": "r²SCAN supercell, relaxed in a fixed cell", "program": "dft", "known_error": "In 25 pure metals the vacancy's energy was 0.3 eV from the measured one on average and up to 1.1 eV off, and five vacancies other than O's in compounds with a gap were 0.2 to 1.1 eV too low; no alloy or metallic compound was checked, and of magnetic compounds only two oxides, whose O vacancies were 0.3 and 0.9 eV too high."}, "notes": ["It is in a ferromagnetic supercell of 64 atoms that repeats every 10.0 Å.", "In the compound the chemical potential of Mg is at most its element's, and wherever it is lower, the vacancy costs less by as much.", "Only the neutral defect was calculated, though in a crystal with a gap a charged one may cost less.", "The remaining notes are on the crystal's structure and ground state.", "r²SCAN can choose the wrong magnetic order, or give one to a crystal that really has none."], "caution": "Some of these results are doubtful; see the notes after them.", "structure": {"cell": {"a": 4.995, "c": 13.551}, "sites": [["Mg", "3a", 0, 0, 0], ["Rh", "3b", 0, 0, 0.5], ["F", "18f", 0.0089, 0.3706, 0.2491]], "relaxed_in": "r²SCAN", "starting_structure": "a calculated one from the Materials Project"}, "values": {"formation_energy_with_its_atom_put_in_its_element_eV": 9.94, "the_same_with_no_atom_moved_eV": 10.76, "element_as": "hcp Mg (space group P6_3/mmc)", "change_of_net_moment_muB": 2.0}, "ground_state": {"method": "r²SCAN", "program": "dft", "energy_above_hull_meV_per_atom": 0, "magnetic_order": "ferromagnetic", "kind_of_order_is_decided_in_this_method": false}, "notes_on_the_results": {"notes": ["Relaxing moves the nearest atoms: 6 F by 0.07 Å outwards.", "The crystal's gap in r²SCAN is 0.33 eV, and the vacancy leaves 2.0 electrons in it, about 0.1 eV above the valence band, and 2.0 empty states in it, about 0.1 eV above the valence band.", "Many real oxides, nitrides and halides trap a hole on one or two anions beside a cation's vacancy, and a functional without exact exchange tends to spread it. So such a vacancy's empty levels may lie much deeper in the gap, and nothing here shows that it is a shallow acceptor.", "A learned potential (PET-OMat) gave DFT its first guess, and found no other low minimum by pushing the atoms around this vacancy. Three further starting structures for DFT had a new bond between two of the vacancy's anions. Those gave no clearly lower form.", "The remaining notes are on the crystal's structure and ground state.", "The magnetic order is undecided, since the lowest states are too close to rank with confidence.", "The gap depends on the order: in r²SCAN and on the same k-points, another state, with opposed spins and no net moment, has a gap that is 0.11 eV wider.", "Without a U, the gap in r²SCAN of a compound with moments on an open d shell can be several times too narrow.", "The ground state leaves out spin–orbit coupling, which is strong on Rh, and can change or remove the moments, and with them the order and any gap."]}, "run_times": {"this_property": ["The learned potential PET-OMat, relaxations of a supercell with a vacancy (63 atoms, 1 defect position): 68 s on 16 vCPUs (AMD EPYC).", "r²SCAN relaxation in a fixed cell, 5 runs (16 k-points, spin-polarised): from 30 s (63 atoms, 6 steps) to 3.3 min (63 atoms, 9 steps) on 16 vCPUs (AMD EPYC), summing to 9.4 min.", "r²SCAN single point, 10 runs (63 atoms, spin-polarised): from 20 s to 77 s (both of those: 16 k-points) on 16 vCPUs (AMD EPYC), summing to 7.6 min.", "r²SCAN single point (8 atoms, 128 k-points, spin-polarised): 6 s on 4 vCPUs (AMD EPYC).", "Together these used 4.8 vCPU-hours.", "Its runs, timed or not, include those on the perfect crystal, but not any shared ones behind its element's energy."]}}